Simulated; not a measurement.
{"fragment": "CH3CHCHC(CH3)O", "formula": "C5H8O", "face": "Ni₂Al₃(10-11)", "about": "Part of a network of reactions for the thermal atomic layer deposition of Ni2Al3 on itself. The slab was cut from the crystal at rev-vdW-DF2's lattice (a = 4.023, c = 4.895 Å), and is 8.5 Å thick, with its lowest 56% of atoms held and Al outermost. In rev-vdW-DF2 it had the lowest surface energy of 27 endings of 9 low-index faces that aren't polar, each in its smallest cell, at chemical potentials midway between those of the film's equilibria with its two neighbouring solids. In rev-vdW-DF2's tests of this slab with Cl, CO and an adatom, a finer k-mesh than the energies' moved an energy of adsorption by up to 0.01 eV (0.9%), a wider cell (where the site was the same) by 0.01 eV (0.9%), and more held layers by 0.04 eV (2.9%), where the percentages are of those energies' mean size.", "method": "Plane-wave PAW DFT. rev-vdW-DF2 made the structures and vibrations, from starts that learned potentials proposed, and r²SCAN+rVV10, optB88-vdW and RPBE are single points on those structures. optB88-vdW is close kin to rev-vdW-DF2, so their agreement shows little, and RPBE has no dispersion, so it binds large fragments too weakly. A star marks what is adsorbed. Each fragment is alone in its cell on a clean face, where a film that grows is crowded and rough. Energies are electronic, with no zero-point energy unless they say so. The slab is Al60Ni30, with its lowest 50 atoms held, in a cell of 1.21 nm² by 25 Å, with a dipole correction. Its k-mesh is 2×2 shifted for structures and 3×3 for energies, which are extrapolated from a Gaussian smearing of 0.2 eV. Each energy had a search for lower electronic states. rev-vdW-DF2's also tested for a magnet, and the other methods have spin only where it found one. Free molecules and solids were relaxed in rev-vdW-DF2 too, in cells and meshes of their own, and each method has one cutoff for them and the slab. Atoms count as bonded within 1.22 times the sum of their covalent radii plus 0.1 Å, and hollows of different stacking aren't told apart. Wavenumbers are with the slab held still, so by the reduced mass the stretch of a bond to one of its atoms is too low, by up to about half where that atom is much the lighter.", "search": "The learned potential PET-MAD relaxed 112 starts, which were made by docking it at random sites. It then tried 96 changes to the lowest. Another learned potential relaxed 144 more starts. DFT relaxed 5 of the proposed structures.", "known_errors": ["Against 9 binding energies of H, O and small molecules on Ru, Rh and Ir, derived from measurements, the mean absolute error was 0.33 eV (29% of the mean size) in rev-vdW-DF2, 0.49 (43%) in r²SCAN+rVV10, 0.33 (29%) in optB88-vdW and 0.29 (25%) in RPBE. In rev-vdW-DF2, all of them were too strong. RPBE's error is mostly that of NH₃ and two alkanes, which it binds too weakly or not at all. In rev-vdW-DF2, 7 differences between them of over 0.2 eV (0.61 on average) were 25% off, and 100% had the right sign. So rev-vdW-DF2 missed our pass mark (0.2 eV and 25%, with differences under 50% off and 85% right in sign). Trends between faces are barely tested. No measured case had a halogen, a precursor or a large ligand, or was on Mo or a compound.", "A random 75 early fragments were searched again, about three times as hard and from another seed. In rev-vdW-DF2 that found a state over 0.1 eV lower (3% of a mean formation energy) in 6 of them, by at most 0.8 eV. The larger ones among them had had about 50 to 65 starts on PET-MAD, where later ones have 112."], "adsorption_energy_eV": {"reaction": "CH3CHCHC(CH3)O(g) → CH3CHCHC(CH3)O*", "rev-vdW-DF2": -3.18, "r²SCAN+rVV10": -3.41, "optB88-vdW": -3.27, "RPBE": -2.0, "range": "1.41 eV, 48% of their mean size (0.23 eV without RPBE)", "signs": "agree"}, "formation_energy_eV": {"reaction": "5 CH4(g) + H2O(g) → CH3CHCHC(CH3)O* + 7 H2(g)", "rev-vdW-DF2": 2.22, "r²SCAN+rVV10": 2.67, "optB88-vdW": 2.03, "RPBE": 3.96, "range": "1.93 eV, 71% of their mean size (0.64 eV without RPBE)", "signs": "agree"}, "desorption": {"about": "Whole, by detailed balance with an ideal gas, assuming that every collision sticks with no barrier, on 15 sites a nm². It may react sooner. The adsorbate's atoms vibrate harmonically on a rigid slab, with imaginary modes and those under 50 cm⁻¹ raised to that, which understates the entropy of what is loosely bound.", "°C": [200, 300, 400], "rev-vdW-DF2_zero_point_change_on_adsorbing_eV": 0.02, "free_energy_of_adsorption_at_10_Pa_eV": {"rev-vdW-DF2": [-1.72, -1.41, -1.12], "r²SCAN+rVV10": [-1.95, -1.65, -1.35], "optB88-vdW": [-1.81, -1.51, -1.21], "RPBE": [-0.54, -0.23, 0.06]}, "log10_rate_constant_per_s": {"rev-vdW-DF2": [-14.3, -8.5, -4.5], "r²SCAN+rVV10": [-16.8, -10.6, -6.2], "optB88-vdW": [-15.3, -9.4, -5.2], "RPBE": [-1.8, 1.8, 4.3], "range": [15.0, 12.4, 10.5], "range_without_RPBE": [2.5, 2.1, 1.7]}}, "in_rev-vdW-DF2": {"bonded": "C to 1 Al (×2); O to 1 Al", "bonds_to_the_slab_Å": {"C5–Al(s)": [2.05], "C7–Al(s)": [2.38], "O14–Al(s)": [1.82]}, "own_bonds_Å": {"C1–C5": 1.53, "C5–C7": 1.5, "C7–C9": 1.39, "C9–C10": 1.5, "C9–O14": 1.33}, "bader_charge_e": -1.59, "bader_charges_e": {"C1": 0.03, "C5": -0.53, "C7": -0.3, "C9": 0.58, "C10": 0.01, "O14": -1.36}, "work_function_eV": {"clean": 3.87, "with_it": 3.68}, "largest_move_of_a_slab_atom_Å": 0.28, "wavenumbers_cm-1": "63 88 97 139 176 186 205 237 267 344 370 451 473 571 590 822 869 901 924 982 992 1036 1072 1104 1191 1247 1338 1344 1353 1406 1413 1424 1443 1495 2887 2896 2910 2936 2965 2976 3015 3029", "poses_and_their_eV_above_it_on_the_structures_mesh": [["C to 1 Al (×2); O to 1 Al", 0.0], ["C to 1 Al (×2); O to 1 Al", 0.07], ["C to 1 Al; O to 1 Al", 0.3], ["C to 1 Al (×3); O to 2 Al", 0.3], ["C to 1 Al (×3); O to 2 Al", 0.55]], "structure_Å": "C1 0.00 0.00 3.06; H2 1.04 0.35 2.98; H3 -0.01 -1.07 2.76; H4 -0.30 0.04 4.12; C5 -0.93 0.83 2.16; H6 -0.87 1.90 2.44; C7 -2.35 0.38 2.32; H8 -2.49 -0.61 2.76; C9 -3.49 1.19 2.39; C10 -4.73 0.71 3.08; H11 -4.72 -0.37 3.27; H12 -5.63 0.98 2.50; H13 -4.80 1.23 4.05; O14 -3.53 2.45 1.96; Al(s) -0.31 0.82 0.20; Al(s) -3.10 -0.07 0.11; Al(s) -3.64 2.89 0.20"}, "run_times": ["a search for a fragment's poses with the learned potential PET-MAD (104 atoms): 1,302 s on 16 vCPUs (Intel Xeon).", "relaxations with a learned potential, and not DFT (104 atoms): 23 s on one shared H100.", "rev-vdW-DF2 relaxation of a slab, 6 runs (90 to 104 atoms): 31 to 375 s each on 16 vCPUs (AMD EPYC, Intel Xeon).", "rev-vdW-DF2 single point on a slab, with a search for lower electronic states, 3 runs (90 to 104 atoms): 43 to 650 s each on 16 vCPUs (AMD EPYC, Intel Xeon).", "r²SCAN+rVV10 single point on a slab, with a search for lower electronic states, 2 runs (90 to 104 atoms): 135 to 431 s each on 16 vCPUs (AMD EPYC, Intel Xeon).", "optB88-vdW single point on a slab, with a search for lower electronic states, 2 runs (90 to 104 atoms): 32 to 190 s each on 16 vCPUs (AMD EPYC, Intel Xeon).", "RPBE single point on a slab, with a search for lower electronic states, 2 runs (90 to 104 atoms): 42 to 61 s each on 16 vCPUs (AMD EPYC).", "rev-vdW-DF2 force constants of an adsorbate by finite differences in the DFT code, 3 runs (104 atoms): 413 to 888 s each on 16 vCPUs (AMD EPYC, Intel Xeon)."]}